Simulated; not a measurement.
{"formula": "MgZn3Al2", "space_group": "C2/c", "property": "plasma frequency and Fermi velocity", "method": {"name": "r²SCAN", "program": "The DFT code and BoltzTraP2 26.3.1", "known_error": "In our tests on 28 metals, its plasma frequencies missed the measured ones by 13% in the median and were mostly too high, most of all in the magnets Fe and FeSn, at 1.7 and 2.6 times the measured."}, "notes": ["BoltzTraP2 interpolated the bands from 7385 irreducible k-points. The sums over the Fermi surface are at 300 K, without spin–orbit coupling. The plasma frequency is Drude's, unscreened. All electrons are taken to have one mean free path λ, which isn't calculated. Correlations that make electrons heavier are left out."], "values": {"plasma_frequency_eV": 8.56, "rms_fermi_velocity_1e5_m_per_s": 12.2, "resistivity_times_mean_free_path_1e-16_ohm_m2": 8.72, "lowest_plasma_frequency_eV": 8.35, "highest_plasma_frequency_eV": 8.91, "resistivity_times_mean_free_path_along_best_axis_1e-16_ohm_m2": 8.25, "resistivity_times_mean_free_path_along_worst_axis_1e-16_ohm_m2": 8.98}, "structure": {"cell": {"a": 4.903, "b": 8.572, "c": 9.326, "beta": 100.05}, "sites": [["Mg", "4e", 0, 0.5723, 0.25], ["Zn", "4e", 0, 0.9081, 0.25], ["Zn", "8f", 0.2373, 0.0857, 0.4972], ["Al", "4c", 0.25, 0.25, 0], ["Al", "4e", 0, 0.2432, 0.25]], "relaxed_in": "r²SCAN", "starting_structure": "a calculated one from the Alexandria database"}, "ground_state": {"method": "r²SCAN", "program": "dft", "energy_above_hull_meV_per_atom": 117, "magnetic_order": "none"}, "notes_on_the_results": {"notes": ["The plasma frequency is 8.91 eV at 3° from the normal to the ab plane, 8.40 along b and 8.35 at 3° from a, with a root mean square of 8.56. On their own k-mesh, these sums have 0.30 states per eV and atom at the Fermi level.", "The resistivity times λ is 8.25 × 10⁻¹⁶ Ω m² at 3° from the normal to the ab plane, 8.97 along b and 8.98 at 3° from a, with a harmonic mean of 8.72."]}, "run_times": {"this_property": ["r²SCAN single point with band energies, 13 runs (12 atoms, 256 k-points): from 11 s (bands at 114 k-points) to 38 s (bands at 1,846 k-points) on 16 vCPUs, summing to 5.0 min.", "BoltzTraP2, band interpolation and Boltzmann transport, 4 runs (12 atoms, 10 bands): from 22 s (114 irreducible k-points) to 40 s (2,458 irreducible k-points) on 4 vCPUs (Intel Xeon), summing to 1.9 min.", "BoltzTraP2, band interpolation and Boltzmann transport (12 atoms, 10 bands, 7,385 irreducible k-points): 2.6 min on 32 vCPUs (AMD EPYC).", "Together these used 2.8 vCPU-hours."]}}